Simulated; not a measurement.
{"fragment": "CH3OH", "formula": "CH4O", "face": "Ru(10-15)", "about": "Part of a network of reactions for the thermal atomic layer deposition of Ru on itself. The slab was cut from the crystal at rev-vdW-DF2's lattice (a = 2.711, c = 4.276 Å), and is 7.2 Å thick, with its lowest 50% of atoms held. It has narrow (0001) terraces, between steps of both close-packed sorts. In rev-vdW-DF2's tests of this slab with Cl, CO and an adatom, a finer k-mesh than the energies' moved an energy of adsorption by up to 0.01 eV (0.6%), a wider cell (where the site was the same) by 0.01 eV (0.6%), and more held layers by 0.13 eV (7.0%), where the percentages are of those energies' mean size.", "method": "Plane-wave PAW DFT. rev-vdW-DF2 made the structures and vibrations, from starts that learned potentials proposed, and r²SCAN+rVV10, optB88-vdW and RPBE are single points on those structures. optB88-vdW is close kin to rev-vdW-DF2, so their agreement shows little, and RPBE has no dispersion, so it binds large fragments too weakly. A star marks what is adsorbed. Each fragment is alone in its cell on a clean face, where a film that grows is crowded and rough. Energies are electronic, with no zero-point energy unless they say so. The slab is Ru80, with its lowest 40 atoms held, in a cell of 1.35 nm² by 25 Å, with a dipole correction. Its k-mesh is 2×2 shifted for structures and 3×3 for energies, which are extrapolated from a Gaussian smearing of 0.2 eV. Each energy had a search for lower electronic states. rev-vdW-DF2's also tested for a magnet, and the other methods have spin only where it found one. Free molecules and solids were relaxed in rev-vdW-DF2 too, in cells and meshes of their own, and each method has one cutoff for them and the slab. Atoms count as bonded within 1.22 times the sum of their covalent radii plus 0.1 Å, and hollows of different stacking aren't told apart. Wavenumbers are with the slab held still, so by the reduced mass the stretch of a bond to one of its atoms is too low, by up to about half where that atom is much the lighter.", "search": "The learned potential PET-MAD relaxed 40 starts, which were made by docking it at random sites. It then tried 16 changes to the lowest. Another learned potential relaxed 96 more starts. DFT relaxed 4 of the proposed structures.", "known_errors": ["Against 9 binding energies of H, O and small molecules on Ru, Rh and Ir, derived from measurements, the mean absolute error was 0.33 eV (29% of the mean size) in rev-vdW-DF2, 0.49 (43%) in r²SCAN+rVV10, 0.33 (29%) in optB88-vdW and 0.29 (25%) in RPBE. In rev-vdW-DF2, all of them were too strong. RPBE's error is mostly that of NH₃ and two alkanes, which it binds too weakly or not at all. In rev-vdW-DF2, 7 differences between them of over 0.2 eV (0.61 on average) were 25% off, and 100% had the right sign. So rev-vdW-DF2 missed our pass mark (0.2 eV and 25%, with differences under 50% off and 85% right in sign). Trends between faces are barely tested. No measured case had a halogen, a precursor or a large ligand, or was on Mo or a compound.", "A random 75 early fragments were searched again, about three times as hard and from another seed. In rev-vdW-DF2 that found a state over 0.1 eV lower (3% of a mean formation energy) in 6 of them, by at most 0.8 eV. The larger ones among them had had about 50 to 65 starts on PET-MAD, where later ones have 112."], "adsorption_energy_eV": {"reaction": "CH3OH(g) → CH3OH*", "rev-vdW-DF2": -1.02, "r²SCAN+rVV10": -1.19, "optB88-vdW": -1.04, "RPBE": -0.41, "range": "0.78 eV, 85% of their mean size (0.17 eV without RPBE)", "signs": "agree"}, "formation_energy_eV": {"reaction": "CH4(g) + H2O(g) → CH3OH* + H2(g)", "rev-vdW-DF2": 0.15, "r²SCAN+rVV10": 0.08, "optB88-vdW": 0.11, "RPBE": 0.88, "range": "0.80 eV, 262% of their mean size (0.07 eV without RPBE)", "signs": "agree"}, "desorption": {"about": "Whole, by detailed balance with an ideal gas, assuming that every collision sticks with no barrier, on 15 sites a nm². It may react sooner. The adsorbate's atoms vibrate harmonically on a rigid slab, with imaginary modes and those under 50 cm⁻¹ raised to that, which understates the entropy of what is loosely bound.", "°C": [200, 300, 400], "rev-vdW-DF2_zero_point_change_on_adsorbing_eV": 0.04, "free_energy_of_adsorption_at_10_Pa_eV": {"rev-vdW-DF2": [0.16, 0.4, 0.63], "r²SCAN+rVV10": [-0.01, 0.22, 0.45], "optB88-vdW": [0.14, 0.38, 0.61], "RPBE": [0.77, 1.01, 1.24]}, "log10_rate_constant_per_s": {"rev-vdW-DF2": [5.9, 7.6, 8.8], "r²SCAN+rVV10": [4.0, 6.1, 7.5], "optB88-vdW": [5.7, 7.4, 8.6], "RPBE": [12.4, 13.0, 13.4], "range": [8.4, 6.9, 5.9], "range_without_RPBE": [1.9, 1.5, 1.3]}}, "in_rev-vdW-DF2": {"bonded": "O to 1 Ru", "bonds_to_the_slab_Å": {"O5–Ru(s)": [2.2]}, "own_bonds_Å": {"C1–H2": 1.1, "C1–H3": 1.1, "C1–H4": 1.1, "C1–O5": 1.45, "O5–H6": 0.99}, "bader_charge_e": 0.02, "bader_charges_e": {"C1": 0.43, "H2": 0.04, "H3": 0.04, "H4": 0.03, "O5": -1.07, "H6": 0.55}, "work_function_eV": {"clean": 4.87, "with_it": 4.46}, "d_band_centre_of_the_bonded_atoms_when_clean_eV": -1.32, "largest_move_of_a_slab_atom_Å": 0.04, "wavenumbers_cm-1": "55 65 111 159 166 280 573 946 1056 1127 1305 1407 1431 1441 2922 3004 3051 3299", "poses_and_their_eV_above_it_on_the_structures_mesh": [["O to 1 Ru", 0.0], ["O to 2 Ru", 0.06], ["O to 1 Ru", 0.1]], "structure_Å": "C1 0.00 0.00 2.49; H2 -0.39 -0.84 1.89; H3 0.98 -0.26 2.92; H4 -0.70 0.26 3.29; O5 0.21 1.16 1.65; H6 -0.64 1.40 1.20; Ru(s) 1.54 1.08 -0.11"}, "run_times": ["a search for a fragment's poses with the learned potential PET-MAD (86 atoms): 232 s on 16 vCPUs (AMD EPYC).", "relaxations with a learned potential, and not DFT (86 atoms): 26 s on one shared H100.", "rev-vdW-DF2 relaxation of a slab, 5 runs (80 to 86 atoms): 45 to 634 s each on 16 vCPUs (AMD EPYC, Intel Xeon).", "rev-vdW-DF2 single point on a slab, with a search for lower electronic states, 4 runs (80 to 86 atoms): 31 to 1,685 s each on 16 vCPUs (AMD EPYC, Intel Xeon).", "r²SCAN+rVV10 single point on a slab, with a search for lower electronic states, 2 runs (80 to 86 atoms): 170 to 414 s each on 16 vCPUs (AMD EPYC, Intel Xeon).", "optB88-vdW single point on a slab, with a search for lower electronic states, 2 runs (80 to 86 atoms): 45 to 269 s each on 16 vCPUs (AMD EPYC, Intel Xeon).", "RPBE single point on a slab, with a search for lower electronic states, 2 runs (80 to 86 atoms): 39 to 162 s each on 16 vCPUs (AMD EPYC, Intel Xeon).", "rev-vdW-DF2 force constants of an adsorbate by finite differences in the DFT code (86 atoms): 2,342 s on 16 vCPUs (Intel Xeon)."]}